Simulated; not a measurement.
{"formula": "Pb2Cu(BO3)2", "space_group": "P2_1/c", "property": "effective masses", "method": {"name": "r²SCAN without spin–orbit coupling or phonons, as the bare bands' conductivity masses, averaged over each edge's carriers at 300 K", "program": "The DFT code and BoltzTraP2 26.3.1", "known_error": "We have no test on magnets or on bands as narrow as its electrons' and holes', whose masses depend strongly on the functional, and whose real carriers often hop as small polarons."}, "notes": ["A carrier's mass is the harmonic mean over directions.", "The distance to the next band is the least at one k-point, among the states within 0.1 eV of the edge.", "A density-of-states mass is that of one band with both spins which would hold as many carriers.", "The moments are held in their order, which a real crystal may have lost at 300 K. Another order, even of nearly the same energy, can halve or double a heavy mass.", "Coordinates of k are in the reciprocal axes of the conventional cell.", "The remaining notes are on the crystal's structure and ground state.", "r²SCAN binds monovalent Cu in oxides too weakly against divalent Cu and the metal, by about 0.1 eV for each Cu atom in our test against measurement. So it makes Cu₂O unstable against CuO and Cu, though the real one is stable.", "r²SCAN can choose the wrong magnetic order, or give one to a crystal that really has none."], "caution": "Some of these results are doubtful; see the notes after them.", "values": {"electron_mass_mₑ": 6.3, "electron_masses_by_direction_mₑ": {"along b": 3.8, "at 8° from c": 6.0, "at 8° from the normal to the bc plane": 22}, "electron_density_of_states_mass_mₑ": 5.6, "effective_density_of_conduction_states_at_300_K_per_cm3": 3.3e+20, "conduction_bottom_at": "near k = (0.35, 0, −0.12)", "distance_to_the_next_conduction_band_of_its_spin_eV": 0.03, "distance_to_the_conduction_bottom_of_the_other_spin_eV": 1.65, "hole_mass_mₑ": 5.3, "hole_masses_by_direction_mₑ": {"along b": 3.8, "at 5° from the normal to the ab plane": 4.2, "at 5° from a": 15}, "hole_density_of_states_mass_mₑ": 4.7, "effective_density_of_valence_states_at_300_K_per_cm3": 2.5e+20, "valence_top_at": "zone-boundary point k = (0.5, 0, 0)", "distance_to_the_next_valence_band_of_its_spin_eV": 0.0, "distance_to_the_valence_top_of_the_other_spin_eV": 0.34}, "structure": {"cell": {"a": 5.661, "b": 8.793, "c": 6.187, "beta": 115.07}, "sites": [["Pb", "4e", 0.3077, 0.1081, 0.6636], ["Cu", "2a", 0, 0, 0], ["B", "4e", 0.2343, 0.7485, 0.8426], ["O", "4e", 0.0089, 0.6814, 0.3207], ["O", "4e", 0.2359, 0.5944, 0.7919], ["O", "4e", 0.4703, 0.6777, 0.4139]], "relaxed_in": "r²SCAN", "starting_structure": "a calculated one from the Materials Project"}, "ground_state": {"method": "r²SCAN", "program": "dft", "energy_above_hull_meV_per_atom": 5, "magnetic_order": "ferromagnetic", "kind_of_order_is_decided_in_this_method": false}, "notes_on_the_results": {"notes": ["HSE06 puts the valence top near k = (0.35, 0, −0.12), so the holes' masses may differ from these.", "The gap of these bands, 1.54 eV, is well under HSE06's, 3.57, but HSE06 can overstate the gaps of such compounds, so either may be the nearer.", "The interpolation failed our checks on a uniform k-mesh of 192 points, so these masses are from one of 540, with any finer points near the band edges.", "The remaining notes are on the crystal's structure and ground state.", "The magnetic order is undecided, since the lowest states are too close to rank with confidence.", "The gap depends on the order: in r²SCAN and on the same k-points, another state, with opposed spins and no net moment, has a gap that is 0.26 eV wider.", "Without a U, the gap in r²SCAN of a compound with moments on an open d shell can be several times too narrow."]}, "run_times": {"this_property": ["r²SCAN single point with band energies, 16 runs (22 atoms, 144 k-points, spin-polarised): from 20 s (bands at 1 k-point) to 78 s (bands at 320 k-points) on 16 vCPUs (AMD EPYC), summing to 13 min.", "BoltzTraP2, band interpolation and Boltzmann transport (22 atoms, 7 bands, 546 irreducible k-points): 28 s on 4 vCPUs (AMD EPYC).", "BoltzTraP2, band interpolation and Boltzmann transport (22 atoms, 7 bands, 1,769 irreducible k-points): 3.7 min on 32 vCPUs (AMD EPYC).", "Together these used 5.6 vCPU-hours."]}}